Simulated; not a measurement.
{"formula": "Y3BiO3", "space_group": "C2/m", "property": "point defect", "of": {"defect": "Te on Bi's site"}, "method": {"name": "HSE06 supercell at one k-point, with the atoms held where r²SCAN left them after a search in PBEsol, and corrected for its size", "program": "VASP 6.6.1, with our DFT code for the band gap and the permittivities, and pydefect 0.10.1 for the correction"}, "notes": ["Charges from +1 to −1 were calculated, in a supercell of 70 atoms whose images lie 11.7 Å apart. There, at one mean-value k-point, away from Γ, VASP relaxed eleven defect structures with PBEsol, and then, with r²SCAN, the best at each charge that the defect held. A relaxation stops, often at its first step in the second functional, once it is predicted to gain under 4 meV more in the first or 8 meV in the second, and that gain is counted. One that runs out of steps may have up to 50 meV left. The size correction (after Kumagai and Oba) uses a static permittivity of 21 to 29 by axis.", "VASP then ran HSE06 on three of the defect's structures and on the perfect cell, with the atoms held. Those are the states that were stable in r²SCAN or might become so, and the hybrid hasn't tested any other charge. The valence-band top is the perfect cell's highest level, moved by r²SCAN's step from its k-point to the true top, and the gap of 0.7 eV is HSE06's by our DFT code. These values leave out spin–orbit coupling, which hardly changes the ground state's gap.", "Only the nearest neighbours are listed, so longer bonds may be left out."], "caution": "The crystal's structure or ground state is in some doubt; see the notes after the results.", "values": {"host_band_gap_eV": 0.71, "stable_charges": [1, -1], "transition_levels": [{"charges": "+1/-1", "above_valence_band_eV": 0.34, "below_conduction_band_eV": 0.37}]}, "structure": {"cell": {"a": 13.114, "b": 3.897, "c": 11.737, "beta": 118.43}, "sites": [["Y", "4i", 0.1221, 0, 0.4403], ["Y", "4i", 0.1291, 0, 0.9038], ["Y", "4i", 0.3459, 0, 0.795], ["Bi", "4i", 0.3815, 0, 0.3197], ["O", "4i", 0.0623, 0, 0.1911], ["O", "4i", 0.3108, 0, 0.5922], ["O", "4i", 0.3374, 0, 0.9857]], "relaxed_in": "r²SCAN", "starting_structure": "a guess, made by putting other elements into another crystal's structure, and relaxing or resizing it with learned potentials"}, "ground_state": {"method": "r²SCAN", "program": "our DFT code", "energy_above_hull_meV_per_atom": 36, "magnetic_order": "none"}, "notes_on_the_results": {"notes": ["As the Fermi level rises through the gap, the defect's charge goes from +1 to −1. (+1/−1) lies 0.34 eV above the valence-band top and 0.37 eV below the conduction-band bottom. It takes more than one electron at once (negative U), and there the charge 0 lies 0.16 eV higher.", "Counting from the valence-band top, the study from r²SCAN's energies, in the same gap, has (+1/−1) at 0.28 eV.", "At a charge of +1, it has 8 Y at 3.18 to 3.57 Å, 10 O at 3.58 to 3.83 Å and 3 Bi at 3.87 to 3.93 Å, where Bi had 8 Y at 3.22 to 3.44 Å, 10 O at 3.66 to 3.89 Å and 3 Bi at 3.89 Å. At a charge of −1, it has 8 Y at 3.15 to 3.54 Å, 10 O at 3.56 to 3.82 Å and 3 Bi at 3.85 to 3.94 Å, where Bi had 8 Y at 3.22 to 3.44 Å, 10 O at 3.66 to 3.89 Å and 3 Bi at 3.89 Å.", "Not every starting structure settled in the search for a distortion that traps a hole at a charge of −1, so a lower state at a charge of 0 may have been missed. At a charge of −1 the extra electrons spread widely from each of the search's usual starting structures that settled in PBEsol, whose conduction band lies too low. So four distorted starting structures were relaxed again at a k-point where that band lies 0.15 eV higher. The lowest structure that kept those electrons localised was relaxed in r²SCAN at the usual k-point, and kept them there too.", "The remaining notes are on the crystal's structure and ground state.", "In r²SCAN, a gap as narrow as this crystal's is often half the real one, or less."], "on_the_method": {"known_error": "Twenty donors' levels were 0.13 eV from measured ones on average, but the eight deeper than 0.1 eV were 0.3 off and the worst 1.2."}}, "run_times": {"this_property": ["Our DFT code, r²SCAN single point (14 atoms, 36 k-points): 9 s on 4 vCPUs (AMD EPYC).", "Our DFT code, HSE06 single point with band energies, 2 runs (14 atoms, 81 k-points): 3.1 min (bands at 3 k-points) and 4.1 min (bands at 1 k-point) on 16 vCPUs (AMD EPYC).", "Our DFT code, r²SCAN single point with band energies (14 atoms, 100 k-points, bands at 4 k-points): 19 s on 4 vCPUs (AMD EPYC).", "Our DFT code, r²SCAN DFPT Γ-point phonons, permittivity and Born charges with their ground state (14 atoms, 108 k-points, 192-point k-mesh for the density and further k-points of its own for the field's response): 4.4 min on 16 vCPUs (AMD EPYC).", "pydefect, finite-size charge corrections, 13 runs: 2 s each on 4 vCPUs, summing to 26 s.", "Its runs, timed or not, include those on the perfect crystal, and the semilocal search for the defect's structures."]}}